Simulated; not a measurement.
{"formula": "MnMoO4", "space_group": "P2/c", "property": "the electronic and static permittivities, Born charges and optical vibrations at Γ", "method": {"name": "the dielectric response, starting from the crystal as relaxed in r²SCAN", "program": "our DFT code", "run_in": "r²SCAN, with HSE06's ε∞", "as_run": ["Our DFT code calculated the vibrations at Γ and the Born charges in r²SCAN, from the forces and the Berry phases with atoms moved, for the relaxed crystal, in its magnetic order. Perturbation theory here doesn't take that functional with spin, so the electronic permittivity is HSE06's, on the same structure. In our tests HSE06's electronic permittivity was 5% below the measured one in MnO, and 7 to 25% below PBEsol+U's in four oxides."], "by_quantity": ["birefringence: HSE06, on the structure from r²SCAN, of the electrons alone, at long wavelengths; in size", "electronic permittivity: HSE06, on the structure from r²SCAN", "refractive index: HSE06, on the structure from r²SCAN, of the electrons alone, at long wavelengths"], "in_general": "Perturbation theory gives the electronic permittivity and, except in most magnets, the Born charges. Where it can't take the ground state's functional, another stands in. Harmonic vibrations give the ions' part. Against measurements, r²SCAN's electronic permittivity was typically 5% off (HSE06's 2%), at worst 31% high or 66% low, and the top frequency 3%. Across 120 crystals, r²SCAN's static permittivity was typically 4% off below 20, and 21% above. Our DFT code gives the electrons' response and force constants. A repeat uses VASP. Our own scripts take slopes where runs give only forces or Berry phases, impose symmetry and sum rules, find the modes, and apply Gonze and Lee's formulas.", "caveats": ["This is the dense wolframite form. The usual form is in C2/m, and is calculated apart."]}, "notes": ["Our DFT code calculated the vibrations at Γ and the Born charges in r²SCAN, from the forces and the Berry phases with atoms moved, for the relaxed crystal, in its magnetic order. Perturbation theory here doesn't take that functional with spin, so the electronic permittivity is HSE06's, on the same structure. In our tests HSE06's electronic permittivity was 5% below the measured one in MnO, and 7 to 25% below PBEsol+U's in four oxides."], "values": {"electronic_permittivity": "6.14 (in HSE06, on the structure from r²SCAN)", "static_permittivity": 17.5, "refractive_index": "2.479 (in HSE06, on the structure from r²SCAN)", "birefringence": "0.274 (in HSE06, on the structure from r²SCAN)", "lowest_optical_vibration_at_Γ_in_cm⁻¹": "108 (in r²SCAN)", "highest_vibration_at_Γ_without_the_longitudinal_shift_in_cm⁻¹": "785 (in r²SCAN)", "highest_vibration_at_Γ_with_the_longitudinal_shift_in_cm⁻¹": 849}, "structure": {"cell": {"a": 4.738, "b": 5.726, "c": 4.943, "beta": 90.55}, "sites": [["Mn", "2e", 0, 0.1824, 0.25], ["Mo", "2f", 0.5, 0.6859, 0.25], ["O", "4g", 0.2443, 0.1226, 0.5988], ["O", "4g", 0.2836, 0.3944, 0.057]], "relaxed_in": "r²SCAN", "starting_structure": "a calculated one from the Materials Project"}, "notes_on_the_results": {"notes": ["Electronic permittivity ε∞, with the ions held: 5.39 along b, and from 6.31 to 6.73 in the plane of a and c, with a mean of 6.14. Well below the gap and above the vibrations, the mean gives a refractive index of 2.479, and the birefringence is 0.274.", "Born charges in e, as means over directions: Mn +2.64 (principal values +2.32, +2.43 and +3.16), Mo +6.39 (principal values +5.60, +5.64 and +7.94), O1 −2.02 (principal values −3.81, −1.30 and −0.95), O2 −2.49 (principal values −4.19, −2.33 and −0.96).", "Static permittivity, with the ions free and the cell held: 12.8 along b, and from 16.5 to 23.1 in the plane of a and c, with a mean of 17.5. Of the 11.3 that the ions add to the mean, 2.03 comes from the vibration at 248 cm⁻¹ (kinetic energy 65% O and 31% Mo), 1.71 from that at 539 cm⁻¹ (82% O and 18% Mo) and 1.51 from that at 273 cm⁻¹ (78% O and 12% Mo). The lowest vibration that adds 0.1 or more is at 159 cm⁻¹ (59% O and 35% Mn), and adds 1.06. The polar vibrations' mean frequency, weighted by what each adds and taken over inverse squares, is 261 cm⁻¹.", "Optical vibrations at Γ, without the longitudinal shift, run from 108 to 785 cm⁻¹, and number 33. The lowest one's kinetic energy is 66% Mo, 20% Mn and 13% O, and the highest one's 90% O. With the field that a long polar wave brings, the highest frequency in any direction is 849 cm⁻¹, and that vibration's kinetic energy is 79% O and 21% Mo.", "For comparison, the crystal was relaxed again and calculated wholly in PBEsol, with a U of 3.9 eV on Mn and 4.38 eV on Mo. Its volume there is 2.4% larger. That gives a mean electronic permittivity of 6.31 and a static one of 18.2, with the lowest vibration at 97 cm⁻¹."]}, "run_times": {"this_calculation": ["Our DFT code, r²SCAN finite-difference Γ-point phonons with their ground state (24 atoms, 90 k-points, spin-polarised): 14 min on 16 vCPUs (AMD EPYC).", "Our DFT code, r²SCAN single point with Berry-phase polarisation, 19 runs (24 atoms, 224 k-points, spin-polarised): 2.8 to 10 min each on 16 vCPUs, summing to 93 min.", "Our DFT code, HSE06 single point (24 atoms, 36 k-points, spin-polarised): 70 s on 16 vCPUs (Intel Xeon).", "Our DFT code, HSE06 DFPT permittivity and Born charges with their ground state (24 atoms, 36 k-points, spin-polarised): 42 min on 32 vCPUs (AMD EPYC).", "Our DFT code, PBEsol+U single point (24 atoms, 36 k-points, spin-polarised): 14 s on 4 vCPUs (Intel Xeon).", "Our DFT code, PBEsol+U single point (24 atoms, 144 k-points, spin-polarised): 17 s on 16 vCPUs (Intel Xeon).", "Our DFT code, PBEsol+U relaxation (24 atoms, 36 k-points, spin-polarised, 7 steps): 11 s on 16 vCPUs (AMD EPYC).", "Our DFT code, PBEsol+U single point with band energies, 3 runs (24 atoms, 144 k-points, spin-polarised): from 13 s (bands at 35 k-points) to 23 s (bands at 20 k-points) on 16 vCPUs, summing to 55 s.", "Our DFT code, PBEsol+U DFPT Γ-point phonons, permittivity and Born charges with their ground state (24 atoms, 75 k-points, 144-point k-mesh for the field's response in a reduced basis, spin-polarised): 23 min on 16 vCPUs (AMD EPYC).", "Together these used 58 vCPU-hours."]}}